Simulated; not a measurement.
{"formula": "Ti3TlC", "space_group": "Pm-3m", "property": "phonon-limited electrical resistivity", "method": {"name": "An attempt at harmonic phonons and their coupling to each spin's electrons by linear response in PBEsol, without spin–orbit coupling", "program": "dft", "known_error": "It leaves out magnons and disorder of the spins, and in our tests it gave 0.24 to 0.79 times the measured resistivities of seven magnets that are ordered at 300 K, and Fe's current a polarisation of 21%, against 77% measured in a film (arXiv:2412.20531)."}, "notes": ["It's in PBEsol since we don't run r²SCAN's linear response on magnets."], "caution": "The crystal's structure or ground state is in some doubt; see the notes after the results.", "structure": {"cell": {"a": 4.242}, "sites": [["Ti", "3c", 0, 0.5, 0.5], ["Tl", "1a", 0, 0, 0], ["C", "1b", 0.5, 0.5, 0.5]], "relaxed_in": "r²SCAN", "starting_structure": "a calculated one from the Materials Project"}, "values": {"resistivity_300K_microohm_cm": null}, "ground_state": {"method": "r²SCAN", "program": "dft", "energy_above_hull_meV_per_atom": 15, "magnetic_order": "antiferromagnetic"}, "notes_on_the_results": {"notes": ["No value is given. PBEsol loses its moments, so the response would be of another state than the ground state's. Either state may be the real one.", "The remaining notes are on the crystal's structure and ground state.", "DFT often gives a metal weak moments that the real one lacks, so this one's may not be real."]}, "run_times": {"this_property": ["PBEsol single point, 3 runs (10 atoms): from 20 s (576 k-points) to 41 s (576 k-points, spin-polarised) on 4 vCPUs (Intel Xeon), summing to 92 s.", "PBEsol relaxation (10 atoms, 294 k-points, spin-polarised, 5 steps): 10 s on 16 vCPUs (AMD EPYC).", "Together these used 8.8 vCPU-minutes."]}}